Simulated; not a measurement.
{"formula": "Rb3GdBr2Cl4", "space_group": "C2", "property": "electric field gradients and quadrupole couplings", "method": {"name": "r²SCAN+rVV10", "program": "dft", "known_error": "In our tests on 74 crystals, none a known magnet or with a U, 83 quadrupole couplings lay typically 10% from the measured ones, but small ones can be far off, and in four salts with nearly degenerate d orbitals Fe's Mössbauer splittings were mostly 1.6 to 3 times too large."}, "notes": ["The gradients are for atoms at rest. Vzz is the tensor's principal value of largest size. A coupling is the size of eQVzz/h, for the isotope's tabulated quadrupole moment Q (Stone, IAEA, INDC(NDS)-0833, 2021). A site's number counts its element's sites in the structure's order.", "Spin–orbit coupling is left out, which can move the gradients at and beside Gd. In our tests it moved some heavy elements' by next to nothing, and Bi's in Bi₂Se₃ by over half.", "The gradient at Gd is less sure than the known error says: in our tests on three metals, Gd's was 0.4 to 1.6 times the measured one.", "The gradients are those of the magnetic state, whose order, uneven filling of the orbitals or slight distortion can give a site a gradient or an asymmetry that the structure's symmetry forbids. Where it makes a site's atoms differ, the largest is given. An NQR line leaves out the hyperfine field of that order, which would split it.", "The remaining notes are on the crystal's structure and ground state.", "The gap of a halide in r²SCAN+rVV10 is typically 25 to 35% too narrow, by our tests.", "r²SCAN+rVV10 can choose the wrong magnetic order, or give one to a crystal that really has none."], "caution": "Some of these results are doubtful; see the notes after them.", "values": {"sites": {"Rb1": {"Vzz_1e21_V_per_m2": -2.78, "asymmetry": 0.97, "isotope": "87Rb", "quadrupole_coupling_size_MHz": 8.96, "highest_NQR_line_MHz": 5.13}, "Rb2": {"Vzz_1e21_V_per_m2": 2.82, "asymmetry": 0.15, "isotope": "87Rb", "quadrupole_coupling_size_MHz": 9.09, "highest_NQR_line_MHz": 4.56}, "Rb3": {"Vzz_1e21_V_per_m2": 1.89, "asymmetry": 0.18, "isotope": "87Rb", "quadrupole_coupling_size_MHz": 6.09, "highest_NQR_line_MHz": 3.06}, "Gd": {"Vzz_1e21_V_per_m2": -4.36, "asymmetry": 0.13, "isotope": "155Gd", "quadrupole_coupling_size_MHz": 134, "highest_NQR_line_MHz": 67.1}, "Br": {"Vzz_1e21_V_per_m2": 6.19, "asymmetry": 0.42, "isotope": "79Br", "quadrupole_coupling_size_MHz": 46.2, "highest_NQR_line_MHz": 23.8}, "Cl1": {"Vzz_1e21_V_per_m2": 2.78, "asymmetry": 0.37, "Vzz_axis": "towards a neighbouring Gd", "isotope": "35Cl", "quadrupole_coupling_size_MHz": 5.49, "highest_NQR_line_MHz": 2.8}, "Cl2": {"Vzz_1e21_V_per_m2": 4.01, "asymmetry": 0.15, "Vzz_axis": "towards a neighbouring Gd", "isotope": "35Cl", "quadrupole_coupling_size_MHz": 7.93, "highest_NQR_line_MHz": 3.98}}}, "structure": {"cell": {"a": 8.199, "b": 13.464, "c": 7.87, "beta": 114.17}, "sites": [["Rb", "2a", 0, 0, 0], ["Rb", "2a", 0, 0.3142, 0], ["Rb", "2b", 0, 0.84, 0.5], ["Gd", "2a", 0, 0.6474, 0], ["Br", "4c", 0.2301, 0.797, 0.2327], ["Cl", "4c", 0.1836, 0.657, 0.7873], ["Cl", "4c", 0.2264, 0.5064, 0.2056]], "relaxed_in": "r²SCAN+rVV10", "starting_structure": "a calculated one, made by putting other elements into a structure from the Materials Project or the Crystallography Open Database and relaxing it with the learned potential PET-OMat"}, "ground_state": {"method": "r²SCAN+rVV10", "program": "dft", "energy_above_hull_meV_per_atom": 83, "magnetic_order": "ferromagnetic", "kind_of_order_is_decided_in_this_method": false}, "notes_on_the_results": {"notes": ["By Löwdin's projections, Cl1's p orbital along the axis of Vzz holds 1.83 electrons, and the two across it 1.90 each on average; Cl2's p orbital along the axis of Vzz holds 1.82 electrons, and the two across it 1.91 each on average. These counts move charge from anions to cations, so they compare only between sites with like neighbours, and to about 0.03 electron. In our tests an imbalance of under 0.2 electron followed the gradient poorly.", "Where the asymmetry is near 1, Vzz's sign and axis say little.", "The remaining notes are on the crystal's structure and ground state.", "The magnetic order is undecided, since the lowest states are too close to rank with confidence. The spins lie 7.9 Å or more apart and hardly couple, so they would be paramagnetic at all but the lowest temperatures."]}, "run_times": {"this_property": ["r²SCAN+rVV10 single point with electric field gradients (10 atoms, 180 k-points, spin-polarised): 2.2 min on 16 vCPUs (Intel Xeon).", "r²SCAN+rVV10 single point (10 atoms, 180 k-points, spin-polarised): 2.6 min on 16 vCPUs (Intel Xeon).", "Together these used 76 vCPU-minutes."]}}